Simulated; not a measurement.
{"formula": "ErCo3B2", "space_group": "P6/mmm", "property": "plasma frequency and Fermi velocity", "method": {"name": "r²SCAN", "program": "Our DFT code and BoltzTraP2 26.3.1", "known_error": "In our tests on 28 metals, its plasma frequencies missed the measured ones by 13% in the median and were mostly too high, most of all in the magnets Fe and FeSn, at 1.7 and 2.6 times the measured."}, "notes": ["BoltzTraP2 interpolated the bands from 522 irreducible k-points. The sums over the Fermi surface are at 300 K, without spin–orbit coupling. The plasma frequency is Drude's, unscreened. All electrons are taken to have one mean free path λ, which isn't calculated. Correlations that make electrons heavier are left out.", "These are the figures of the magnetic order that is given, and can change much with that order.", "The remaining notes are on the crystal's structure and ground state.", "Er is calculated as trivalent, with its 4f electrons held in the core, so their moment and levels are left out. Its PAW file is pslibrary's, regenerated with an added f projector that was set by agreement with VASP.", "r²SCAN puts the magnetic metals Cr, Fe and Co too low in energy beside many of their compounds, so one that has been made can seem unstable, most of all where that element is among its competing phases.", "r²SCAN can give a metal moments that are too large, or that the real one lacks, and can choose the wrong order."], "structure": {"cell": {"a": 4.997, "c": 2.929}, "sites": [["Er", "1a", 0, 0, 0], ["Co", "3g", 0.5, 0, 0.5], ["B", "2c", "1/3", "2/3", 0]], "relaxed_in": "r²SCAN", "starting_structure": "a measured one from the Crystallography Open Database"}, "values": {"plasma_frequency_eV": 3.5, "rms_fermi_velocity_1e5_m_per_s": 3.8, "resistivity_times_mean_free_path_1e-16_ohm_m2": 16.9, "lowest_plasma_frequency_eV": 2.75, "highest_plasma_frequency_eV": 4.67, "resistivity_times_mean_free_path_along_best_axis_1e-16_ohm_m2": 10.1, "resistivity_times_mean_free_path_along_worst_axis_1e-16_ohm_m2": 25.4, "spin_polarisation_of_current_percent": 20}, "ground_state": {"method": "r²SCAN", "program": "our DFT code", "energy_above_hull_meV_per_atom": 13, "magnetic_order_without_4f_moments": "ferrimagnetic", "kind_of_order_is_decided_in_this_method": false}, "notes_on_the_results": {"notes": ["The plasma frequency is 2.75 eV in the ab plane and 4.67 along c, with a root mean square of 3.50.", "The resistivity times λ is 25.4 × 10⁻¹⁶ Ω m² in the ab plane and 10.1 along c, with a harmonic mean of 16.9.", "The mean plasma frequency is 2.72 eV for the majority spin and 2.21 eV for the minority spin, which add in squares. In these sums the two spins have 0.16 and 0.18 states per eV and atom, with root-mean-square velocities of 4.26 and 3.31 × 10⁵ m/s. With one relaxation time, the current's spin polarisation is 20%, in favour of the majority spin."]}, "run_times": {"this_property": ["Our DFT code, r²SCAN single point with band energies, 3 runs (6 atoms, 1,700 k-points, spin-polarised): from 10 s (bands at 198 k-points) to 17 s (bands at 320 k-points) on 16 vCPUs (AMD EPYC), summing to 42 s.", "BoltzTraP2, band interpolation and Boltzmann transport, 2 runs (6 atoms, 8 bands): 6 s (198 irreducible k-points) and 6 s (522 irreducible k-points) on 4 vCPUs (AMD EPYC).", "Together these used 12 vCPU-minutes."]}}